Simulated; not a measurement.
{"formula": "Mg2Ag6In", "space_group": "P4_2/mnm", "property": "electric field gradients and quadrupole couplings", "method": {"name": "r²SCAN", "program": "dft", "known_error": "In our tests on 74 crystals, 83 quadrupole couplings of various elements lay typically 10% from the measured ones, and within 25% four times in five, though small ones can be far off."}, "notes": ["The gradients are for atoms at rest. Vzz is the tensor's principal value of largest size. A coupling is the size of eQVzz/h, for the isotope's tabulated quadrupole moment Q (Stone, IAEA, INDC(NDS)-0833, 2021). A site's number counts its element's sites in the structure's order.", "Spin–orbit coupling is left out, which can move the gradients at and beside In. In our tests it moved some heavy elements' by next to nothing, and Bi's in Bi₂Se₃ by over half."], "caution": "Some of these results are doubtful; see the notes after them.", "structure": {"cell": {"a": 8.719, "c": 4.265}, "sites": [["Mg", "4f", 0.3171, 0.3171, 0], ["Ag", "4g", 0.3428, 0.6572, 0], ["Ag", "8i", 0.011, 0.664, 0], ["In", "2a", 0, 0, 0]], "relaxed_in": "r²SCAN", "starting_structure": "a calculated one from the Alexandria database"}, "values": {"sites": {"Mg": {"Vzz_1e21_V_per_m2": 0.25, "asymmetry": 0.01, "isotope": "25Mg", "quadrupole_coupling_size_MHz": 1.22, "highest_NQR_line_MHz": 0.366}, "Ag1": {"Vzz_1e21_V_per_m2": -1.82, "asymmetry": 0.5}, "Ag2": {"Vzz_1e21_V_per_m2": 1.61, "asymmetry": 0.09}, "In": {"Vzz_1e21_V_per_m2": 2.05, "asymmetry": 0.71, "Vzz_axis": "at right angles to c", "isotope": "115In", "quadrupole_coupling_size_MHz": 38.2, "highest_NQR_line_MHz": 6.1}}}, "ground_state": {"method": "r²SCAN", "program": "dft", "energy_above_hull_meV_per_atom": 8, "magnetic_order": "none"}, "notes_on_the_results": {"notes": ["At In, a coarser mesh of k-points changes the gradient by 9%.", "By Löwdin's projections, In's p orbital along the axis of Vzz holds 1.06 electrons, and the two across it 1.05 each on average. These counts move charge from anions to cations, so they compare only between sites with like neighbours, and to about 0.03 electron. In our tests an imbalance of under 0.2 electron followed the gradient poorly.", "At Mg, Ag1 and Ag2, a coarser mesh of k-points may change the gradient by up to a quarter, or by 0.04 × 10²¹ V/m² where it is small."]}, "run_times": {"this_property": ["r²SCAN single point with electric field gradients (18 atoms, 576 k-points): 24 s on 16 vCPUs (Intel Xeon).", "r²SCAN single point with electric field gradients (18 atoms, 256 k-points): 31 s on 4 vCPUs (Intel Xeon).", "r²SCAN single point (18 atoms, 256 k-points): 2.0 min on 4 vCPUs (Intel Xeon).", "Together these used 16 vCPU-minutes."]}}